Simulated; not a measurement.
{"film": "Ni", "face": "Ni(111)", "precursor": "Ni(EtCp)2", "co_reactants": ["NH3"], "abbreviations": {"EtCpH": "1-ethylcyclopentadiene, C7H10", "EtCp": "ethylcyclopentadienyl, C7H9"}, "about": "A calculated cycle of thermal atomic layer deposition (ALD), in growth on one face of the film itself, so it says nothing of nucleation on another material. Its values are calculated, and use a measurement only where they say so. The precursor and the process may never have been tried, and volatility wasn't calculated. * marks an adsorbed species, (g) a gas and (s) a solid. Formulas show which atoms are joined, and no multiple bonds.", "caveat": "In rev-vdW-DF2's tests of this slab with Cl, CO and an adatom, a finer k-mesh than the energies' moved an energy of adsorption by up to 0.01 eV (0.8%), a wider cell (where the site was the same) by 0.007 eV (0.4%), and more held layers by 0.01 eV (0.6%), where the percentages are of those energies' mean size. r²SCAN+rVV10 makes the clean slab a stronger magnet than rev-vdW-DF2 does (0.81 μB an atom against 0.65), and can stand apart on it: counted from CH₄ and H₂, it puts a C atom 0.48 eV higher, against at most 0.13 on the pure metals without spin.", "series": ["Thermal ALD on Ni(111) with NH3, in which the metal's precursor changes", "Thermal ALD on Ni(111) from Ni(EtCp)2, in which the co-reactant changes", "Thermal ALD from Ni(EtCp)2 and NH3, in which the film or its face changes"], "conditions": "Ni(EtCp)2 at 10 Pa for 2 s, then NH3 at 100 Pa for 10 s, each followed by 5 s in vacuum.", "method": {"slab": "The slab was cut from the crystal at rev-vdW-DF2's lattice (a = 3.497 Å), and is 6.1 Å thick, with its lowest 50% of atoms held. It's a magnet in rev-vdW-DF2, with up to 0.7 μB on an atom, and the learned potentials that proposed its structures take no spin.", "dft": "Plane-wave PAW DFT in our DFT code. Each adsorbed fragment and each step was calculated alone on a slab about 11 to 14 Å wide. Learned potentials proposed poses and paths, and rev-vdW-DF2 gave the structures and the adsorbates' harmonic vibrations. r²SCAN+rVV10, optB88-vdW and RPBE are single points on those. optB88-vdW is close kin to rev-vdW-DF2, so their agreement shows little. RPBE has no dispersion, and can leave a molecule unbound on those structures, which acts as a false barrier to its landing, so its kinetics means little for bulky precursors.", "network": "The steps were listed by rule: the loss of each ligand, the scissions of small fragments, chosen transfers of H and of ligands, and the ways to volatile products. A step outside that list may be faster. A metal complex or silane that any of our cycles doses is taken only in the pose in which it lands, even where a step makes it on the face. Some have a form that is lower by 0.2 to about 2 eV, so such a step can be far too slow. A larger ligand breaks down only by the one or two routes that a rough search with the learned potential PET-MAD found easiest, and takes H in one order. That choice matters: for one Ru precursor, adding other cycles' carbon fragments cut the growth 7 to 600 times, and the precursor's own deposition thousands of times.", "rates": "Harmonic transition-state theory, on the adsorbates' own modes less a saddle's lowest, with those under 50 cm⁻¹ raised to that, and ideal gases with their full entropy. There's no tunnelling, and equivalent paths count once. Diffusion and a molecule's landing in its adsorbed state are assumed to have no barrier. An atom joins or leaves a solid, with no barrier, as a bare adatom. On a flat face a lone one usually lies well above the solid, so the last ligand may leave more easily at a real step or island. A metal atom can also do so with one of the face's O, as at a kink, and in a further run with one halogen. Either can give etching, which may or may not be real. Where DFT's layers of a compound film's own elements, or of Al or Zn, gather into islands, atoms also pass straight between those and the solids, which can speed etching as well as growth, though a step's values are a lone adatom's. Other atoms first have to leave theirs.", "simulation": "Our own mean-field rate equations, with 15 sites a nm² and nothing fitted to measurements, ran from the clean face for up to 100 cycles. Residues can go on building up for thousands, so even a growth that isn't marked as still changing may later fall, or stop. By-products never return, one with a metal, Si or B but no C or H leaves no faster than its vapour pressure in that functional allows (where it isn't also a reactant, and the calculated solids and 100 Pa of O2 can make it up; RPBE's is often many powers of ten above the others', and can give false etching), and the face keeps its structure. In a cycle, residues stay on top and block the face, and a solid that their chemical potentials favour is only noted. The precursor was also run by itself, on the steps that all its cycles on this face share, and once more with its metal's carbides, nitrides, oxides and phosphides free to grow and one atomic layer of the film within reach. Any carbon of its own can also become graphite, with no barrier, in a third such run, and in no other. In those three its own O, and its N except on a nitride, are crowded as its other fragments are. No other solid has a surface of its own, so the model can miss the growth of an oxide that ends a real window. The cycles ended sooner only where they repeated exactly, or were very slow to integrate. Any others are marked as still changing if their deposit varied by over 5% plus 0.005 atoms a nm² in the last 30, unless they swing. A swing's mean can depend on the time steps. Bare foreign adatoms that are under 1e-20 a site name no solid, unless the face also holds islands of them, or bare carbon chains.", "crowding": "A fragment's binding weakens as in DFT's layers of it, or of one with the same two or more atoms other than H, and steeply beyond the densest, which a small cell can make too sharp for a large ligand. Any other, and NH3, is raised by the layer's spreading pressure times its van der Waals footprint, and if it's volatile by at most its binding. Any attraction in DFT's layers is left out, unless single atoms gather into islands. A gas with a calculated vapour pressure counts as volatile above 1e-4 Pa, a sharp switch that can itself start or stop the growth. Only this cycle's own layers lend their curves, so another cycle on this face may crowd the same fragment differently. A molecule that may lie on top of the layer takes almost no room, so one that evaporates slowly can pile up past a layer. A metal complex's saddle is raised as its reactants are, and any other by the mean of its two sides. There are no hydrogen bonds between unlike species, so NH3 and H2O are hindered too much. In 5678 of our rev-vdW-DF2 calculations of a fragment or a saddle in a layer of another, made after this rule was chosen, the mean rise was 0.52 eV, and 0.80 eV by this rule, whose mean error was 0.50 eV (77% of the rises' mean size). 40% of those layers were of O, CO, Cl or F, and 75% on pure metals. A full layer can jam, since a step's products need their whole size in it, which can give a false lack of growth. Growth can be very sensitive to those sizes: making one residue 7% smaller cut one cycle's a hundredfold, and giving fragments that differ only in H their own sizes, in place of one, moved some onsets by over 200 K, in several functionals alike. The model also assumes that H crowds only H, that bare metal atoms crowd only each other, that a co-reactant's own O, N, halogen, Si, B, Al or Zn species crowd only each other (but for O beside a halide or oxide precursor), and that all the rest crowd each other. In DFT's layers those groups do crowd each other. The assumption stands in for a real layer's defects and for reactions on top of it, so the groups' amounts can add up to more than a real face holds. One further run has a single group. Where a layer was calculated in two cells, and its lone fragment binds more strongly in the wider one than in the narrower, that gain is left out, as is any smaller repulsion."}, "checks_against_measurements": ["This model missed our pass mark against published processes (70% of each outcome right, and temperatures within 50 K, better than guessing their median and 75% in order). So did an earlier version, whose cases guided its changes. It ran at its own doses, on flat faces, and is fitted to no case, but wasn't built blind to any. Growth counted, self-limited or not, at any temperature that the paper tried, unless one foreign solid stayed favoured. The figures are rev-vdW-DF2's. Its new cases are too few for a pass. Of 6 processes that grew the metal, it grew it in 3, but all of those are just old cases with one more dose. In 6 that grew an oxide or a nitride, it grew no metal, but nothing else either. For 7 precursors, its temperatures of decomposition were a mean 219 K from the published ones (42% of the absolute temperature; +162 K with its sign), or 120 K (23%; +40 K) if their carbon can become graphite, against 85 K for guessing their median. Many of the published ones are only upper bounds, and one is disputed. On the old cases, which are no test of the changes, it grew the metal in 19 of the 24 that did (RPBE in 4, and rev-vdW-DF2 in 2 if every adsorbate crowds every other), and wrongly in 3 of the 11 that didn't. It was off by 78 K (16%; +58 K) in 18 lowest reported temperatures of growth, against 47 K for guessing, and by 267 K (50%; +255 K) in 8 of decomposition, or 126 K (24%; +37 K) with graphite, against 86 K. Temperatures outside 50 to 650 °C count as those ends, and without graphite 9 of the 15 precursors didn't decompose below 650 °C. Most of the processes that grew the metal burn the ligands of Ru, Rh or Ir, and none confirms the model's growth from a chloride, or of a silicide or an aluminide.", "The model also missed our pass mark on published processes for Co, Cu, Ni, Pt, W and four nitrides, with no silicide or aluminide among them. They were listed beforehand, but the model was then changed after runs on closely related cycles, and a few weren't calculated. In rev-vdW-DF2 it grew the metal in 13 of 15 that did (7 if every adsorbate crowds every other, and 4 in RPBE), though two of those were only a Cu precursor's own decomposition. The count stayed at 13 until more of nitrogen's steps were added, which made it 14, but that came after these results had been seen, so the gain is no test. It grew the metal in just 2 of 12 more that had been set aside as poorer tests. It grew a conducting nitride in 2 of 10 that did, and only from 450 °C. Of 28 that gave an oxide, another nitride or nothing, it wrongly grew the conductor in 11 (4 with that crowding), and nothing in 14. With O₂ or O₃ as the only co-reactant, all 12 processes of Co, Cu, Ni and W really gave oxides, but it gave the metal in 7. It was off by a mean 122 K (23% of the absolute temperature; +89 K with its sign) in 11 lowest reported temperatures of growth, most of all on the nitrides, against 79 K for guessing their median. In 11 temperatures of decomposition, many only bounds and none on Cu or Ni, it was off by 264 K (51%; +264 K), or 135 K (26%; +84 K) with graphite, against 66 K. Those figures count as 650 °C the 2 that didn't grow below that, and the 7 that didn't decompose (1 with graphite).", "Against the tabulated enthalpies of 26 whole reactions of 12 precursors (halides, carbonyls and RuO₄), for each molecule of precursor, the mean absolute error was 1.57 eV (47% of the mean size) in rev-vdW-DF2, 1.59 (47%) in r²SCAN+rVV10, 1.94 (57%) in optB88-vdW and 1.76 (52%) in RPBE. Every one was too far uphill in every method, so the methods' spread doesn't show this error. VASP repeated three of them in all but RPBE, and was a further 0.05 to 0.36 eV uphill (2% to 13% of the error). In rev-vdW-DF2, 93 differences between them of over 0.3 eV (5.1 on average) were 15% off, and 95% had the right sign. So rev-vdW-DF2 missed our pass mark (0.5 eV and 15%). For 3 that burn two precursors' ligands, the mean absolute error was 5.53 eV (8.9% of the mean size) in rev-vdW-DF2, 4.46 (7.1%) in r²SCAN+rVV10, 5.67 (9.1%) in optB88-vdW and 4.88 (7.8%) in RPBE. So rev-vdW-DF2 missed our pass mark (the same).", "Against 15 barriers of small molecules on Ru, Rh, Ir and NiAl, derived from measurements (three are those of functionals that match molecular beams, one of them RPBE), the mean absolute error was 0.41 eV (46% of the mean size) in rev-vdW-DF2, 0.50 (55%) in r²SCAN+rVV10, 0.35 (39%) in optB88-vdW and 0.16 (18%) in RPBE. On average rev-vdW-DF2 put the 7 from the gas 0.56 eV (77%) too low, the 5 splittings on the surface 0.29 eV (31%) too low and the 3 recombinations 0.28 eV (22%) too high. In rev-vdW-DF2, 29 differences between them of over 0.2 eV (0.87 on average) were 58% off, and 86% had the right sign. So rev-vdW-DF2 missed our pass mark (0.2 eV and 25%, with differences under 50% off and 85% right in sign). RPBE met it. Trends between faces are barely tested. No measured case had a halogen, a precursor or a large ligand, or was on Mo or a silicide.", "Against 9 binding energies of H, O and small molecules on Ru, Rh and Ir, derived from measurements, the mean absolute error was 0.33 eV (29% of the mean size) in rev-vdW-DF2, 0.49 (43%) in r²SCAN+rVV10, 0.33 (29%) in optB88-vdW and 0.29 (25%) in RPBE. In rev-vdW-DF2, all of them were too strong. RPBE's error is mostly that of NH₃ and two alkanes, which it binds too weakly or not at all. In rev-vdW-DF2, 7 differences between them of over 0.2 eV (0.61 on average) were 25% off, and 100% had the right sign. So rev-vdW-DF2 missed our pass mark (0.2 eV and 25%, with differences under 50% off and 85% right in sign). Trends between faces are barely tested. No measured case had a halogen, a precursor or a large ligand, or was on Mo or a compound."], "this_network": {"fragments": 59, "steps": {"with a saddle": 79, "with an estimated top": 3}, "layers": 12}, "how_steps_are_given": "Each functional's list is the reaction energy and the barrier (electronic, in eV), and log10 of the rate constant per second at 200, 300 and 400 °C. All are for the bare face, and count from reactants that lie apart, so crowding changes them. A rate is the constant times each reactant's coverage, and a landing's is for one site at its dose's pressure. The bonds and the prefactor are rev-vdW-DF2's, and the prefactor goes with the electronic barrier at 300 °C. The lists of fastest steps rank only scissions, chosen transfers and desorption, and not additions or most other reverse steps, which may be faster.", "cycle": {"simulation": "rev-vdW-DF2's at 375 °C", "outcome": "self-limited growth", "its last cycle's balance for each Ni atom, to two figures, without traces but with side reactions, which an endless supply of gas can make huge": "Ni(EtCp)2(g) + 100 NH3(g) → Ni(s) + 14 HCN(g) + 160 H2(g) + 44 N2(g)", "route": "One closed route along that cycle's net flows, for one unit of Ni. Others run beside it, so its net reaction needn't be the balance.", "net": {"reaction": "Ni(EtCp)2(g) + 14 NH3(g) → Ni(s) + 14 HCN(g) + 23 H2(g)", "electronic energy, and free energy at 200, 300 and 400 °C with each gas at 1 bar, in eV": {"rev-vdW-DF2": [29.83, 10.54, 7.63, 4.66], "r²SCAN+rVV10": [33.57, 14.29, 11.38, 8.41], "optB88-vdW": [28.3, 9.01, 6.11, 3.14], "RPBE": [27.8, 8.52, 5.61, 2.64]}, "agreement": "The functionals agree on the sign at 300 °C, where they differ by up to 5.77 eV, or 75% of its mean size.", "by_other_methods": {"about": "Enthalpy at 298 K, partly from measurement. The gases and the solid's free atoms are in each method, in Gaussians, with rev-vdW-DF2's vibrations. The atoms condense by their elements' measured enthalpies of sublimation (CRC Handbook, 2000), and a compound forms from its elements in rev-vdW-DF2. It has no spin–orbit coupling, whose lowering of a heavy atom would put deposition further downhill. No rate or simulation uses it. Against the tabulated enthalpies of 12 reductions of gaseous halides and oxides by H₂, the mean absolute error was 0.46 eV (20% of the mean size) in ωB97M-V, 0.55 (23%) in ωB97M(2) and 0.35 (15%) in CCSD(T). So ωB97M-V missed our pass mark (0.5 eV and 15%). On the 26 reactions by which the slabs' methods were checked, the mean absolute error was 0.72 eV (21% of the mean size) in ωB97M-V, 0.85 (25%) in ωB97M(2) and 0.32 (9.4%) in CCSD(T). On the 3 that burn ligands, the mean absolute error was 1.68 eV (2.7% of the mean size) in ωB97M-V, 1.68 (2.7%) in ωB97M(2) and 0.32 (2.1%) in CCSD(T) (on the 1 that gave a value). No scored case had Rh or Ir. The double hybrid ωB97M(2) can break down on Ni and Co complexes: it gives 4.0 eV for Ni(CO)4 → Ni + 4 CO, over twice CCSD(T)'s 1.9. No scored case had Co.", "enthalpy_at_25_°C_eV": {"ωB97M-V": 25.42, "ωB97M(2)": 25.09}}}, "doses": [{"dose": "Ni(EtCp)2", "sum": "Ni(EtCp)2(g) → Ni(s) + 14/5 CCHCHCHC* + 24/5 H2(g)", "steps": [{"step": "Ni(EtCp)2(g) → Ni(EtCp)2*", "rev-vdW-DF2": [-2.01, 0.0, 3.7, 3.7, 3.6], "r²SCAN+rVV10": [-1.93, 0.0, 3.7, 3.7, 3.6], "optB88-vdW": [-2.01, 0.0, 3.7, 3.7, 3.6], "RPBE": [0.13, 0.13, -4.0, -3.6, -3.4]}, {"step": "Ni(EtCp)2* → Ni(cyclo[C(CHCH3)CHCHCHCH])(EtCp)* + H*", "rev-vdW-DF2": [-1.76, 0.45, 9.6, 10.2, 10.7], "r²SCAN+rVV10": [-1.85, 0.47, 9.5, 10.1, 10.6], "optB88-vdW": [-1.5, 0.59, 8.2, 9.1, 9.7], "RPBE": [-0.08, 0.79, 6.1, 7.3, 8.2], "bonds_at_the_saddle": "C–H 1.46 Å", "log10_prefactor": 14.2}, {"step": "Ni(cyclo[C(CHCH3)CHCHCHCH])(EtCp)* → Ni(EtCp)* + cyclo[C(CHCH3)CHCHCHCH]*", "rev-vdW-DF2": [-0.31, 8.8, 9.6, 10.2], "r²SCAN+rVV10": [-0.16, 0.47, 7.8, 8.8, 9.5], "optB88-vdW": [-0.51, 0.21, 10.7, 11.1, 11.5], "RPBE": [-1.31, 0.09, 11.9, 12.1, 12.3], "bonds_at_the_saddle": "Ni–C 2.59 Å", "log10_prefactor": 13.0}, {"step": "Ni(EtCp)* → Ni* + (EtCp)*", "note": "Its top is the highest of several saddles.", "rev-vdW-DF2": [0.25, 0.63, 6.3, 7.3, 8.1], "r²SCAN+rVV10": [0.35, 0.67, 5.9, 6.9, 7.7], "optB88-vdW": [0.36, 0.71, 5.4, 6.6, 7.4], "RPBE": [0.85, 1.39, -1.8, 0.6, 2.4], "bonds_at_the_saddle": "Ni–C 2.78 Å", "log10_prefactor": 12.9}, {"step": "(EtCp)* → cyclo[C(CHCH3)CHCHCHCH]* + H*", "rev-vdW-DF2": [-0.3, 0.35, 10.4, 10.8, 11.1], "r²SCAN+rVV10": [-0.27, 0.36, 10.3, 10.7, 11.0], "optB88-vdW": [-0.25, 0.43, 9.5, 10.1, 10.5], "RPBE": [0.04, 0.65, 7.2, 8.2, 8.8], "bonds_at_the_saddle": "C–H 1.45 Å", "log10_prefactor": 13.9}, {"step": "cyclo[C(CHCH3)CHCHCHCH]* → cyclo[C(CHCH2)CHCHCHCH]* + H*", "times": "2", "rev-vdW-DF2": [-0.19, 0.54, 8.6, 9.3, 9.9], "r²SCAN+rVV10": [0.45, 9.5, 10.1, 10.6], "optB88-vdW": [-0.06, 0.68, 7.0, 8.1, 8.8], "RPBE": [0.11, 0.76, 6.2, 7.4, 8.2], "bonds_at_the_saddle": "C–H 1.42 Å", "log10_prefactor": 14.1}, {"step": "cyclo[C(CHCH2)CHCHCHCH]* → cyclo[C(CHCH)CHCHCHCH]* + H*", "times": "2", "rev-vdW-DF2": [-0.01, 0.61, 7.6, 8.6, 9.3], "r²SCAN+rVV10": [-0.03, 0.65, 7.2, 8.2, 8.9], "optB88-vdW": [0.05, 0.68, 6.9, 8.0, 8.7], "RPBE": [0.09, 0.71, 6.6, 7.7, 8.5], "bonds_at_the_saddle": "C–H 1.73 Å", "log10_prefactor": 14.0}, {"step": "cyclo[C(CHCH)CHCHCHCH]* → cyclo[C(CHC)CHCHCHCH]* + H*", "times": "2", "rev-vdW-DF2": [-0.04, 0.58, 8.1, 9.0, 9.6], "r²SCAN+rVV10": [0.05, 0.62, 7.6, 8.6, 9.3], "optB88-vdW": [-0.01, 0.61, 7.7, 8.7, 9.4], "RPBE": [0.02, 0.64, 7.4, 8.4, 9.2], "bonds_at_the_saddle": "C–H 1.77 Å", "log10_prefactor": 14.1}, {"step": "cyclo[C(CHC)CHCHCHCH]* → CHCHCHCHCCHC*", "times": "2", "rev-vdW-DF2": [0.61, 0.86, 4.5, 6.0, 7.1], "r²SCAN+rVV10": [0.55, 0.95, 3.5, 5.2, 6.4], "optB88-vdW": [0.67, 0.94, 3.7, 5.4, 6.5], "RPBE": [0.71, 0.96, 3.5, 5.2, 6.4], "bonds_at_the_saddle": "C–C 2.02 Å", "log10_prefactor": 13.6}, {"step": "CHCHCHCHCCHC* → CCHCHCHCCHC* + H*", "times": "2", "rev-vdW-DF2": [-0.1, 0.5, 8.9, 9.7, 10.3], "r²SCAN+rVV10": [-0.09, 0.49, 8.9, 9.7, 10.3], "optB88-vdW": [-0.1, 0.52, 8.6, 9.5, 10.1], "RPBE": [-0.09, 0.53, 8.5, 9.4, 10.0], "bonds_at_the_saddle": "C–H 1.70 Å", "log10_prefactor": 14.1}, {"step": "CCHCHCHCCHC* → CCHCHCHC* + CHC*", "times": "2", "rev-vdW-DF2": [-0.25, 0.89, 4.8, 6.4, 7.5], "r²SCAN+rVV10": [-0.1, 1.02, 3.4, 5.2, 6.5], "optB88-vdW": [-0.3, 0.86, 5.1, 6.7, 7.7], "RPBE": [-0.55, 0.64, 7.4, 8.5, 9.3], "bonds_at_the_saddle": "C–C 1.98 Å", "log10_prefactor": 14.2}, {"step": "CHC* → CH* + C*", "times": "2/5", "rev-vdW-DF2": [0.44, 1.3, -0.6, 1.7, 3.4], "r²SCAN+rVV10": [0.66, 1.51, -2.8, -0.1, 1.8], "optB88-vdW": [0.42, 1.31, -0.7, 1.6, 3.3], "RPBE": [0.5, 1.35, -1.1, 1.3, 3.1], "bonds_at_the_saddle": "C–C 1.96 Å", "log10_prefactor": 13.2}, {"step": "CH* → C* + H*", "times": "2/5", "rev-vdW-DF2": [0.43, 1.3, 0.7, 3.0, 4.5], "r²SCAN+rVV10": [0.42, 1.27, 1.0, 3.2, 4.7], "optB88-vdW": [0.48, 1.36, 0.1, 2.5, 4.1], "RPBE": [0.58, 1.43, -0.7, 1.8, 3.5], "bonds_at_the_saddle": "C–H 1.73 Å", "log10_prefactor": 14.4}, {"step": "CHC* + C* → CCHC*", "times": "4/5", "rev-vdW-DF2": [-0.23, 1.04, 2.1, 4.0, 5.4], "r²SCAN+rVV10": [-0.21, 0.98, 2.7, 4.5, 5.8], "optB88-vdW": [-0.25, 1.03, 2.1, 4.1, 5.4], "RPBE": [-0.34, 0.99, 2.5, 4.4, 5.7], "bonds_at_the_saddle": "C–C 2.03 Å", "log10_prefactor": 13.1}, {"step": "CCHC* + CHC* → CCHCCHC*", "times": "4/5", "rev-vdW-DF2": [-0.48, 0.99, 2.5, 4.4, 5.7], "r²SCAN+rVV10": [-0.52, 1.02, 2.3, 4.2, 5.5], "optB88-vdW": [-0.52, 0.96, 2.9, 4.7, 6.0], "RPBE": [-0.51, 1.02, 2.2, 4.1, 5.5], "bonds_at_the_saddle": "C–C 2.15 Å", "log10_prefactor": 13.1}, {"step": "CCHCCHC* + H* → CCHCHCHC*", "times": "4/5", "rev-vdW-DF2": [-0.67, 0.56, 7.3, 8.4, 9.1], "r²SCAN+rVV10": [-0.57, 0.55, 7.4, 8.4, 9.2], "optB88-vdW": [-0.84, 0.58, 7.1, 8.2, 8.9], "RPBE": [-1.11, 0.56, 7.3, 8.3, 9.1], "bonds_at_the_saddle": "C–H 1.69 Å", "log10_prefactor": 13.3}, {"step": "2 H* → H2*, with no saddle by assumption", "times": "24/5", "note": "Many starts of H2* fell apart as they relaxed on the learned potential PET-MAD, so the simulation lets it split and rejoin with no saddle, beside any path that has one. DFT didn't test that.", "reaction_energy_eV": {"rev-vdW-DF2": 0.82, "r²SCAN+rVV10": 0.85, "optB88-vdW": 0.79, "RPBE": 0.76}}, {"step": "H2* → H2(g)", "times": "24/5", "rev-vdW-DF2": [0.26, 0.26, 11.8, 12.2, 12.4], "r²SCAN+rVV10": [0.35, 0.35, 10.9, 11.4, 11.7], "optB88-vdW": [0.2, 0.2, 12.5, 12.7, 12.9], "RPBE": [0.0, 0.0, 13.0, 13.1, 13.1], "log10_prefactor": 14.4}, {"step": "Ni* → Ni(s)", "reaction_energy_eV": {"rev-vdW-DF2": -1.17, "r²SCAN+rVV10": -1.26, "optB88-vdW": -1.11, "RPBE": -1.05}}]}, {"dose": "NH3", "sum": "14/5 CCHCHCHC* + 14 NH3(g) → 14 HCN(g) + 91/5 H2(g)", "steps": [{"step": "CCHCHCHC* → CCHCCHC* + H*", "times": "14/5", "rev-vdW-DF2": [0.67, 1.23, 1.3, 3.4, 4.8], "r²SCAN+rVV10": [0.57, 1.12, 2.5, 4.3, 5.6], "optB88-vdW": [0.84, 1.42, -0.7, 1.6, 3.3], "RPBE": [1.11, 1.68, -3.4, -0.6, 1.4], "bonds_at_the_saddle": "C–H 1.69 Å", "log10_prefactor": 14.2}, {"step": "CCHCCHC* → CCHC* + CHC*", "times": "14/5", "rev-vdW-DF2": [0.48, 1.47, -1.6, 1.1, 3.0], "r²SCAN+rVV10": [0.52, 1.54, -2.3, 0.5, 2.5], "optB88-vdW": [0.52, 1.48, -1.6, 1.1, 2.9], "RPBE": [0.51, 1.53, -2.2, 0.6, 2.6], "bonds_at_the_saddle": "C–C 2.15 Å", "log10_prefactor": 14.0}, {"step": "CCHC* → CHC* + C*", "times": "14/5", "rev-vdW-DF2": [0.23, 1.26, 0.3, 2.6, 4.2], "r²SCAN+rVV10": [0.21, 1.19, 1.1, 3.3, 4.8], "optB88-vdW": [0.25, 1.28, 0.1, 2.5, 4.1], "RPBE": [0.34, 1.33, -0.3, 2.1, 3.8], "bonds_at_the_saddle": "C–C 2.03 Å", "log10_prefactor": 13.8}, {"step": "NH3(g) → NH3*", "times": "14", "rev-vdW-DF2": [-0.98, 0.0, 5.3, 5.2, 5.2], "r²SCAN+rVV10": [-1.05, 0.0, 5.3, 5.2, 5.2], "optB88-vdW": [-0.99, 0.0, 5.3, 5.2, 5.2], "RPBE": [-0.47, 0.0, 5.3, 5.2, 5.2]}, {"step": "CHC* → CH* + C*", "times": "28/5", "values": "as above"}, {"step": "CH* → C* + H*", "times": "28/5", "values": "as above"}, {"step": "NH3* + N* → NH2* + NH*", "times": "14", "rev-vdW-DF2": [-0.27, 0.93, 3.7, 5.1, 6.2], "r²SCAN+rVV10": [-0.42, 0.9, 4.0, 5.3, 6.3], "optB88-vdW": [-0.25, 0.94, 3.6, 5.1, 6.1], "RPBE": [-0.13, 0.98, 3.1, 4.7, 5.7], "bonds_at_the_saddle": "N–H 1.16 Å, N–H 1.55 Å", "log10_prefactor": 13.3}, {"step": "NH2* → NH* + H*", "times": "14", "rev-vdW-DF2": [0.74, 7.2, 8.2, 9.0], "r²SCAN+rVV10": [-0.31, 0.8, 6.5, 7.7, 8.5], "optB88-vdW": [-0.32, 0.82, 6.3, 7.5, 8.3], "RPBE": [-0.23, 0.87, 5.7, 7.0, 8.0], "bonds_at_the_saddle": "N–H 1.36 Å", "log10_prefactor": 14.7}, {"step": "NH* → H* + N*", "times": "28", "rev-vdW-DF2": [0.29, 1.37, 0.8, 3.1, 4.7], "r²SCAN+rVV10": [0.36, 1.47, -0.3, 2.2, 3.9], "optB88-vdW": [0.32, 1.43, 0.2, 2.6, 4.3], "RPBE": [0.35, 1.4, 0.5, 2.8, 4.4], "bonds_at_the_saddle": "N–H 1.39 Å", "log10_prefactor": 15.1}, {"step": "C* + N* → CN*", "times": "14", "rev-vdW-DF2": [-0.42, 1.44, -1.7, 1.0, 2.8], "r²SCAN+rVV10": [-0.78, 1.46, -1.9, 0.7, 2.6], "optB88-vdW": [-0.45, 1.45, -1.8, 0.9, 2.7], "RPBE": [-0.55, 1.4, -1.2, 1.3, 3.1], "bonds_at_the_saddle": "C–N 1.88 Å", "log10_prefactor": 13.6}, {"step": "CN* + H* → HCN*", "times": "14", "rev-vdW-DF2": [-0.07, 1.0, 3.3, 5.2, 6.5], "r²SCAN+rVV10": [0.06, 1.1, 2.3, 4.3, 5.7], "optB88-vdW": [-0.07, 1.02, 3.1, 5.0, 6.3], "RPBE": [-0.09, 1.0, 3.3, 5.2, 6.5], "bonds_at_the_saddle": "C–H 1.66 Å", "log10_prefactor": 13.9}, {"step": "HCN* → HCN(g)", "times": "14", "rev-vdW-DF2": [1.7, 1.7, -0.9, 2.2, 4.3], "r²SCAN+rVV10": [1.92, 1.92, -3.2, 0.3, 2.7], "optB88-vdW": [1.55, 1.55, 0.7, 3.5, 5.4], "RPBE": [0.83, 0.83, 8.3, 9.8, 10.8], "log10_prefactor": 17.1}, {"step": "2 H* → H2*, with no saddle by assumption", "times": "91/5", "values": "as above"}, {"step": "H2* → H2(g)", "times": "91/5", "values": "as above"}]}]}, "competing_reactions": {"fastest_steps_of_each_reactant_and_ligand": {"Ni(EtCp)2*": [{"step": "Ni(EtCp)2* → Ni(cyclo[C(CHCH3)CHCHCHCH])(EtCp)* + H*", "values": "as above"}, {"step": "Ni(EtCp)2* + H* → Ni(EtCp)* + EtCpH*", "note": "Its top isn't a converged saddle, but is held where a learned potential's was.", "rev-vdW-DF2": [-1.13, 9.0, 9.7, 10.2], "r²SCAN+rVV10": [-1.09, 0.27, 10.2, 10.7, 11.0], "optB88-vdW": [-1.18, 0.39, 8.9, 9.6, 10.1], "RPBE": [-0.79, 0.63, 6.4, 7.5, 8.3], "log10_prefactor": 13.1}, {"step": "Ni(EtCp)2* → Ni(EtCp)* + (EtCp)*", "note": "Its top isn't a converged saddle, but is held where a learned potential's was.", "rev-vdW-DF2": [-1.78, 0.51, 7.3, 8.1, 8.7], "r²SCAN+rVV10": [-1.74, 0.47, 7.8, 8.5, 9.0], "optB88-vdW": [-1.75, 0.6, 6.3, 7.3, 8.0], "RPBE": [-1.42, 1.02, 1.9, 3.7, 4.9], "log10_prefactor": 12.6}, {"step": "Ni(EtCp)2* → Ni(EtCp)2(g)", "rev-vdW-DF2": [2.01, 2.01, -2.1, 1.6, 4.1], "r²SCAN+rVV10": [1.93, 1.93, -1.3, 2.2, 4.7], "optB88-vdW": [2.01, 2.01, -2.2, 1.5, 4.1], "RPBE": [-0.13, 0.0, 13.0, 13.1, 13.1], "log10_prefactor": 19.2}], "NH3*": [{"step": "NH3* → NH3(g)", "rev-vdW-DF2": [0.98, 0.98, 5.8, 7.3, 8.4], "r²SCAN+rVV10": [1.05, 1.05, 5.0, 6.7, 7.9], "optB88-vdW": [0.99, 0.99, 5.7, 7.3, 8.4], "RPBE": [0.47, 0.47, 11.1, 11.8, 12.2], "log10_prefactor": 15.9}, {"step": "NH3* + N* → NH2* + NH*", "values": "as above"}, {"step": "NH3* + NH* → 2 NH2*", "rev-vdW-DF2": [0.4, 1.18, 1.1, 3.0, 4.4], "r²SCAN+rVV10": [0.25, 1.05, 2.5, 4.2, 5.4], "optB88-vdW": [0.39, 1.19, 1.1, 3.0, 4.4], "RPBE": [0.45, 1.22, 0.8, 2.7, 4.1], "bonds_at_the_saddle": "N–H 1.16 Å, H–N 1.51 Å", "log10_prefactor": 13.4}, {"step": "NH3* → NH2* + H*", "rev-vdW-DF2": [0.02, 1.26, 0.5, 2.5, 4.0], "r²SCAN+rVV10": [-0.06, 1.28, 0.3, 2.4, 3.9], "optB88-vdW": [0.07, 1.32, -0.2, 2.0, 3.5], "RPBE": [0.22, 1.45, -1.5, 0.9, 2.6], "bonds_at_the_saddle": "N–H 1.50 Å", "log10_prefactor": 13.6}], "(EtCp)*": [{"step": "(EtCp)* → cyclo[C(CHCH3)CHCHCHCH]* + H*", "values": "as above"}]}, "the_precursor_alone": {"about": "One dose and purge of the precursor on the clean face at 400 °C, in rev-vdW-DF2's simulation.", "gases_given_off_less_taken_up_per_nm2": {"H2(g)": 8.6, "Ni(EtCp)2(g)": -1.8}, "left_on_each_nm2": {"CCHCHCHC*": 4.9, "CCHCCHC*": 0.082}, "one_of_its_routes": "Ni(EtCp)2(g) → Ni(s) + 14/5 CCHCHCHC* + 24/5 H2(g)", "steps": [{"step": "Ni(EtCp)2(g) → Ni(EtCp)2*", "values": "as above"}, {"step": "Ni(EtCp)2* → Ni(cyclo[C(CHCH3)CHCHCHCH])(EtCp)* + H*", "values": "as above"}, {"step": "Ni(cyclo[C(CHCH3)CHCHCHCH])(EtCp)* → Ni(EtCp)* + cyclo[C(CHCH3)CHCHCHCH]*", "values": "as above"}, {"step": "Ni(EtCp)* → Ni* + (EtCp)*", "values": "as above"}, {"step": "(EtCp)* → cyclo[C(CHCH3)CHCHCHCH]* + H*", "values": "as above"}, {"step": "cyclo[C(CHCH3)CHCHCHCH]* → cyclo[C(CHCH2)CHCHCHCH]* + H*", "times": "2", "values": "as above"}, {"step": "cyclo[C(CHCH2)CHCHCHCH]* → cyclo[C(CHCH)CHCHCHCH]* + H*", "times": "2", "values": "as above"}, {"step": "cyclo[C(CHCH)CHCHCHCH]* → cyclo[C(CHC)CHCHCHCH]* + H*", "times": "2", "values": "as above"}, {"step": "cyclo[C(CHC)CHCHCHCH]* → CHCHCHCHCCHC*", "times": "2", "values": "as above"}, {"step": "CHCHCHCHCCHC* → CCHCHCHCCHC* + H*", "times": "2", "values": "as above"}, {"step": "CCHCHCHCCHC* → CCHCHCHC* + CHC*", "times": "2", "values": "as above"}, {"step": "CHC* → CH* + C*", "times": "2/5", "values": "as above"}, {"step": "CH* → C* + H*", "times": "2/5", "values": "as above"}, {"step": "CHC* + C* → CCHC*", "times": "4/5", "values": "as above"}, {"step": "CCHC* + CHC* → CCHCCHC*", "times": "4/5", "values": "as above"}, {"step": "CCHCCHC* + H* → CCHCHCHC*", "times": "4/5", "values": "as above"}, {"step": "2 H* → H2*, with no saddle by assumption", "times": "24/5", "values": "as above"}, {"step": "H2* → H2(g)", "times": "24/5", "values": "as above"}, {"step": "Ni* → Ni(s)", "values": "as above"}]}, "by_thermodynamics": {"about": "Each reactant's most favourable overall reaction by itself or with the film, whatever its rate, among the calculated solids and this network's gases, by rev-vdW-DF2's free energy at 300 °C.", "Ni(EtCp)2": {"reaction": "Ni(EtCp)2(g) → Ni(s) + 19/2 C(s) + 9/2 CH4(g)", "electronic energy, and free energy at 200, 300 and 400 °C with each gas at 1 bar, in eV": {"rev-vdW-DF2": [-5.77, -7.82, -8.19, -8.54], "r²SCAN+rVV10": [-5.61, -7.66, -8.03, -8.39], "optB88-vdW": [-5.9, -7.95, -8.33, -8.68], "RPBE": [-4.84, -6.89, -7.26, -7.62]}, "agreement": "The functionals agree on the sign at 300 °C, where they differ by up to 1.07 eV, or 13% of its mean size."}, "NH3": {"reaction": "NH3(g) → 3/2 H2(g) + 1/2 N2(g)", "electronic energy, and free energy at 200, 300 and 400 °C with each gas at 1 bar, in eV": {"rev-vdW-DF2": [0.84, -0.01, -0.12, -0.24], "r²SCAN+rVV10": [0.99, 0.14, 0.03, -0.09], "optB88-vdW": [0.77, -0.08, -0.19, -0.31], "RPBE": [0.8, -0.05, -0.16, -0.28]}, "agreement": "The functionals disagree on the sign at 300 °C, where they differ by up to 0.22 eV, or 176% of its mean size."}}, "decomposition_in_the_gas": {"method": "Single points in Gaussian bases in our DFT code, on PBE0-D3(BJ) structures, for the single steps that a search with the learned potential OrbMol-v2 found likeliest. Saddles have transition-state theory's rates, and bonds that break without one a ceiling, from rejoining at every collision. The rates are for 10 Pa of the vapour in 100 Pa of N2, and are forward ones alone, so less is lost where the products rejoin. Surfaces, chains and routes of several steps aren't counted, and can be far faster. Against 5 measured rates of silanes' and aluminium alkyls' eliminations at high pressure, the rates were off by a mean factor of 18.1 in ωB97M-V, 19.8 in PBE0-D3(BJ) and 86.0 in r²SCAN-D4. As free-energy barriers, in ωB97M-V, 8 differences between them of over 0.2 eV (0.68 on average) were 29% off, and 100% had the right sign. So ωB97M-V missed our pass mark (tenfold, with differences under 50% off and 85% right in sign). No transition metal's rate was checked, nor the slowing at low pressure. These rates aren't in the simulation.", "Ni(EtCp)2": {"fastest_at_400_°C": "Ni(EtCp)2 → NiH(EtCp) + cyclo[C(CHCH3)CHCHCHCH]", "log10 of a ceiling on the calculated channels' forward rate per second at 200, 300 and 400 °C": {"ωB97M-V": [-12.8, -8.1, -4.6], "PBE0-D3(BJ)": [-11.4, -7.0, -3.7], "r²SCAN-D4": [-8.5, -4.0, -0.8], "ωB97M(2)": [-11.2, -6.0, -2.4]}}, "NH3": {"fastest_at_400_°C": "NH3 → NH2 + H", "log10 of a ceiling on the calculated channels' forward rate per second at 200, 300 and 400 °C": {"ωB97M-V": [-38.2, -29.6, -23.6], "PBE0-D3(BJ)": [-36.8, -28.6, -22.7], "r²SCAN-D4": [-36.3, -28.1, -22.3], "ωB97M(2)": [-38.4, -29.8, -23.8], "CCSD(T)": [-37.9, -29.4, -23.5]}}}}, "simulated_growth": {"about": "Simulated every 25 °C. Growth is the metal's atoms a nm² in the last cycle, and counts from 0.15. It's unlimited, as in chemical vapour deposition, if it's over 30 or if a dose of the precursor by itself still deposits over a quarter as much after 200 to 1,900 s of it, on the shared steps, which lack any traps or routes that this cycle's add. That deposit may then still be changing, by tenfold or more. What one reactant deposits otherwise is named at about that share, and etching is a net loss of the metal. Such rates assume an endless supply of gas. Self-limited growth needn't be saturated, since the cycle may clear the residues that stop a reactant by itself. A window is where growth is self-limited, the metal's share of the deposit is within 9 at.% of the film's, the precursor doesn't go on depositing with its residues, and no foreign solid is named. One is named only if it's favoured at the end of every dose (in unlimited growth, of the precursor's), among the elements and the incomplete set of compounds, nearly all binary, that were calculated. The face also has to hold over one atom a nm² of each of its foreign elements, even if only in whole ligands, so a solid may be favoured within a window too. Of several, the one that gains most for each of its atoms is named, though another may be more stable. Where the cycles swing, and no solid passes that test in all of them, one that passes it in over half of them is named. All four functionals put every checked deposition from a halide, a carbonyl or RuO4 too far uphill, by about half of its enthalpy's mean size, so a lack of growth, or etching, may be false even where they agree.", "doubt": "The precursor's carbon has no sink in the model's main runs, so any that stays shuts the face, and limits the growth by assumption. A lack of deposition by the precursor alone, or a window's upper end, is therefore no sign that it's stable. In the other limit, if its carbon can also become graphite with no barrier, which may be too easy, the precursor alone first goes on depositing at 350 °C in rev-vdW-DF2. Only bare C atoms and chains become graphite, so any other fragments can jam the face, and delay that by over 100 K. Near or below the simulated amounts of N*, DFT's layers rebuild the face or react, so their saturation is unsure, and a real face may go on reacting. Whether rev-vdW-DF2 has a window rests on which adsorbates are assumed to crowd each other.", "rev-vdW-DF2": {"outcomes": {"50 to 325 °C": "no growth of Ni, with solid C favoured", "350 to 650 °C": "self-limited growth"}, "°C": [100, 150, 200, 250, 300, 350, 400], "Ni in a cycle": [0, 0, 0, 0, 0, 1.8, 1.8], "Ni from the precursor alone, with no sink for its carbon": [0, 0, 0, 0, 0, 0, 0], "Ni from the precursor alone, if its residues can form solids, and its carbon graphite, with no barrier": [0, 0, 0, 0, 0, 2.5, 3.4], "C left in broken ligands by its first dose": [21, 21, 20, 25, 25, 25, 25], "at_325_°C_where_the_cycles_give_no_growth": {"left_on_each_nm2": {"CCHCHCHC*": 5.0, "N*": 4.7}, "most_limiting_step": "H2* → H2(g), in the dose and purge of NH3. Its barrier on the bare face is 0.26 eV. Made ten times faster both ways, it raises the growth a few cycles later from 0.0025 to 0.7, the most of 29 tried that pile up no residue. Over the last 20 of 200 more cycles the mean growth is 0.7 with that haste, and 0.0025 without."}}, "r²SCAN+rVV10": {"outcomes": {"50 to 325 °C": "no growth of Ni, with solid C favoured", "350 to 375 °C": "self-limited growth, with solid C favoured", "400 to 650 °C": "self-limited growth"}, "°C": [100, 150, 200, 250, 300, 350, 400], "Ni in a cycle": [0, 0, 0, 0, 0, 0.28, 1.8], "Ni from the precursor alone, with no sink for its carbon": [0, 0, 0, 0, 0, 0, 0], "Ni from the precursor alone, if its residues can form solids, and its carbon graphite, with no barrier": [0, 0, 0, 0, 0, 2.5, 4.6], "C left in broken ligands by its first dose": [21, 21, 21, 25, 25, 25, 24], "at_325_°C_where_the_cycles_give_no_growth": {"left_on_each_nm2": {"N*": 5.8, "CCHCHCHC*": 4.7, "CCHCCHC*": 0.15, "NH*": 0.094}, "most_limiting_step": "C* + N* → CN*, in the dose and purge of NH3. Its barrier on the bare face is 1.46 eV. Made ten times faster both ways, it raises the growth a few cycles later from 0.042 to 0.078, the most of 26 tried that pile up no residue. Over the last 20 of 200 more cycles the mean growth is 0.078 with that haste, and 0.042 without."}}, "optB88-vdW": {"outcomes": {"50 to 325 °C": "no growth of Ni, with solid C favoured", "350 °C": "self-limited growth, with solid C favoured", "375 to 650 °C": "self-limited growth"}, "°C": [100, 150, 200, 250, 300, 350, 400], "Ni in a cycle": [0, 0, 0, 0, 0, 1.2, 1.8], "Ni from the precursor alone, with no sink for its carbon": [0, 0, 0, 0, 0, 0, 0], "Ni from the precursor alone, if its residues can form solids, and its carbon graphite, with no barrier": [0, 0, 0, 0, 0, 2.5, 2.8], "where_the_layer_swings_from_cycle_to_cycle_so_that_the_last_ones'_mean_is_given": "350 °C", "C left in broken ligands by its first dose": [21, 20, 19, 25, 25, 25, 25], "at_325_°C_where_the_cycles_give_no_growth": {"left_on_each_nm2": {"CCHCHCHC*": 5.0, "N*": 4.7}, "most_limiting_step": "H2* → H2(g), in the dose and purge of NH3. Its barrier on the bare face is 0.20 eV. Made ten times faster both ways, it raises the growth a few cycles later from 0.0024 to 0.31, the most of 31 tried that pile up no residue. Over the last 20 of 200 more cycles the mean growth is 0.31 with that haste, and 0.0024 without."}}, "RPBE": {"outcomes": {"50 to 650 °C": "no growth of Ni"}, "°C": [100, 150, 200, 250, 300, 350, 400], "Ni in a cycle": [0, 0, 0, 0, 0, 0, 0], "Ni from the precursor alone, with no sink for its carbon": [0, 0, 0, 0, 0, 0, 0], "Ni from the precursor alone, if its residues can form solids, and its carbon graphite, with no barrier": [0, 0, 0, 0, 0, 0, 0], "C left in broken ligands by its first dose": [0, 0, 0, 0, 0, 0, 0], "at_400_°C_where_the_cycles_give_no_growth": {"left_on_each_nm2": {"N*": 0.56}, "most_limiting_step": "Ni(EtCp)2* → Ni(cyclo[C(CHCH3)CHCHCHCH])(EtCp)* + H*, in the dose and purge of Ni(EtCp)2. Its barrier on the bare face is 0.79 eV. Made ten times faster both ways, it raises the growth a few cycles later from 1.4e-07 to 1.5e-06, the most of 17 tried that pile up no residue. Over the last 20 of 200 more cycles the mean growth is 1.5e-06 with that haste, and 1.4e-07 without."}}, "rev-vdW-DF2, if every adsorbate crowds every other": {"50 to 550 °C": "no growth of Ni, with solid C favoured", "575 to 650 °C": "self-limited growth, with solid C favoured"}}, "one_simulated_cycle": {"about": "Cycle 3 of rev-vdW-DF2's simulation at 375 °C, on each nm². Only the largest amounts are given.", "doses": [{"dose": "Ni(EtCp)2", "gases_given_off_less_taken_up": {"H2(g)": 8.6, "Ni(EtCp)2(g)": -1.8, "N2(g)": 0.37, "HCN(g)": 0.021}, "left_after_its_purge": {"CCHCHCHC*": 4.9, "N*": 3.1, "CCHCCHC*": 0.054}}, {"dose": "NH3", "gases_given_off_less_taken_up": {"H2(g)": 270, "NH3(g)": -180, "N2(g)": 79, "HCN(g)": 25}, "left_after_its_purge": {"N*": 3.9}}]}, "simulated_window_up_to_400_°C": {"rev-vdW-DF2": "350 to 400 °C", "r²SCAN+rVV10": "400 °C", "optB88-vdW": "375 to 400 °C", "RPBE": "none", "agreement": "The functionals disagree on whether there is one.", "rev-vdW-DF2, if every adsorbate crowds every other": "none", "what the precursor's own deposition leaves of each window if its carbon can also become graphite with no barrier": {"rev-vdW-DF2": "none", "r²SCAN+rVV10": "none", "optB88-vdW": "none"}, "caveat": "Within rev-vdW-DF2's window, a long dose of the precursor by itself favours solid C. It might go on decomposing on that solid, which the model can't show, so a real window may end far lower.", "solids_within_a_cycle": "At 375 °C rev-vdW-DF2 favours solid C after Ni(EtCp)2, by 0.97 eV an atom; and Ni3N (which is unstable to its elements at 300 °C, and so stands for an impure film) after NH3, by 0.04 eV an atom. The model keeps such atoms on top, for another dose to remove, so a real film may be less pure, or that solid.", "self-limited growth, without the window's other conditions": {"rev-vdW-DF2": "350 to 400 °C", "r²SCAN+rVV10": "350 to 400 °C", "optB88-vdW": "350 to 400 °C", "RPBE": "none"}}}